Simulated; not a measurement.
{"formula": "ScAg3", "space_group": "Pm-3n", "property": "orbital make-up of the electronic states", "method": {"name": "r²SCAN, with Löwdin's projections of the states", "program": "our DFT code", "known_error": "In our tests on 61 crystals, our DFT code and VASP agreed within 0.05 eV on a centre and 1 point on a share nine times in ten, but another choice of orbitals often changes a share by 10 to 60% of itself, and typically moves a centre by 0.1 eV, or by 0.3 for an early metal's d and 0.7 for a metal's p."}, "notes": ["Our DFT code projects the states on free atoms' orbitals, made orthogonal by Löwdin's method, and our own script averages over energy, so counts and shares are approximate.", "A shell's centre is the mean energy of the middle 80% of its filled states, over all its element's atoms, and its marks are the means around their 10% and 90% points. Its count includes its share of the bonds, so a formally empty shell has one too.", "Energies are from the Fermi level, and states are counted down to −12 eV, or −17 for Sc 3d. A shell may have gaps between its marks, so its centre is a mean and needn't be a level. Weight in a distant band can pull a mark far out, and the centre too.", "Densities of states are of both spins, and are converged to about 5%, except beside narrow peaks and in dips. Those at the Fermi level are averaged over about 0.1 eV, so beside a steep edge they take in its tail.", "The d shell of Sc is wide enough to take in part of the neighbours' states, so its weight in the filled states and at the Fermi level can be too high."], "caution": "Some of these results are doubtful; see the notes after them.", "values": {"filled_shells": {"Sc 3d": {"electrons_per_atom": 2.0, "centre_eV": -2.23, "lower_mark_eV": -6.0, "upper_mark_eV": -0.6}, "Ag 4d": {"electrons_per_atom": 9.8, "centre_eV": -5.36, "lower_mark_eV": -6.5, "upper_mark_eV": -4.2}}, "states_at_the_fermi_level_per_eV_per_atom": 0.063, "mean_states_per_eV_per_atom_in_ranges_from_the_fermi_level": {"−1.5 to 0 eV": 0.35, "−0.3 to 0 eV": 0.072, "0 to 0.3 eV": 0.059, "0 to 1.5 eV": 0.86}, "shares_at_the_fermi_level_percent": {"Sc 3d": 28, "Ag 4d": 9, "the rest": 63}, "states_at_the_fermi_level_per_eV_per_atom_of_its_element": {"Sc 3d": 0.07, "Ag 4d": 0.007}}, "structure": {"cell": {"a": 5.258}, "sites": [["Sc", "2a", 0, 0, 0], ["Ag", "6c", 0.25, 0, 0.5]], "relaxed_in": "r²SCAN", "starting_structure": "a calculated one from the Alexandria database"}, "ground_state": {"method": "r²SCAN", "program": "our DFT code", "energy_above_hull_meV_per_atom": 37, "magnetic_order": "none"}, "notes_on_the_results": {"notes": ["Within 1.5 eV of the Fermi level the density of states, per eV and atom and averaged over about 0.1 eV, is highest (2.06) at +1.45 eV. Within 1.5 eV of the Fermi level it is lowest (0.059) at +0.15 eV.", "The rest of the states lies in shells that aren't named, such as most elements' outer s, or in no orbital, as between the atoms. At the Fermi level it is so large that the named shells are a poor description. Most metals' empty p shells aren't projected on, so their neighbours' counts and shares take in part of that weight.", "The remaining notes are on the crystal's structure and ground state.", "Another structure of this formula, one from OQMD in space group Pmmn, lies 19 meV per atom below the crystal."]}, "run_times": {"this_property": ["Our DFT code, r²SCAN single point with density of states (8 atoms, 7×7×7 k-mesh, 13×13×13 k-mesh for the density of states): 27 s on 4 vCPUs (Intel Xeon)."]}}